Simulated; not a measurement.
{"formula": "MnZrTe3", "space_group": "P2_1/m", "property": "electronic permittivity and Born charges", "method": {"name": "HSE06 perturbation theory, with the ions held, on the structure from r²SCAN+rVV10, in its magnetic order", "program": "dft", "known_error": "In our tests of HSE06 on 15 magnetic insulators, beside four in which it gave no value or didn't finish, the electronic permittivity was typically 6% from the measured one, and no crystal's mean error was much over 10%, except in two compounds of Eu, whose values were 20 and 51% too high."}, "notes": ["The indices and the reflectance, at normal incidence, hold well below the gap and above the vibrations, and the polarisability is by Clausius and Mossotti's relation. A single permittivity is a mean over directions, and the single index and the reflectance follow from the mean electronic permittivity. The principal indices are listed lowest first, and the birefringence is their spread.", "Tensors have x along a and y in the plane of a and b, and a Born tensor is that of the atom at its site's listed position, with a row for each direction of the field. An element's sites are numbered in the structure's order.", "The structure's stability wasn't tested in HSE06.", "The remaining notes are on the crystal's structure and ground state.", "The ground state's band edges weren't searched for again with spin–orbit coupling, so its gap with that may be too wide. The ground state's two gaps alone don't show whether spin–orbit coupling has inverted the bands.", "r²SCAN+rVV10 can choose the wrong magnetic order, or give one to a crystal that really has none."], "caution": "Some of these results are doubtful; see the notes after them.", "structure": {"cell": {"a": 8.147, "b": 4.012, "c": 8.221, "beta": 96.16}, "sites": [["Mn", "2e", 0.1325, 0.25, 0.1629], ["Zr", "2e", 0.6196, 0.25, 0.2661], ["Te", "2e", 0.1133, 0.25, 0.8137], ["Te", "2e", 0.3201, 0.25, 0.4683], ["Te", "2e", 0.6234, 0.25, 0.8926]], "relaxed_in": "r²SCAN+rVV10", "starting_structure": "a calculated one from the Alexandria database"}, "values": {"electronic_permittivity": 15.4, "refractive_index": 3.92, "principal_refractive_indices": [3.666, 3.979, 4.115], "birefringence": 0.45, "reflectance_below_the_gap": 0.353, "electronic_polarisability_Å3_per_formula_unit": 26.4, "electronic_permittivity_tensor": [[14.3, 0, -1.5], [0, 15.8, 0], [-1.5, 0, 16.1]], "born_charges_e": [{"site": "Mn", "mean": 3.04, "tensor": [[3.82, 0, -0.19], [0, 2.87, 0], [0.47, 0, 2.42]]}, {"site": "Zr", "mean": 3.19, "tensor": [[2.24, 0, -0.09], [0, 4.5, 0], [-0.12, 0, 2.83]]}, {"site": "Te1", "mean": -2.74, "tensor": [[-3.79, 0, 0.79], [0, -2.86, 0], [0.54, 0, -1.56]]}, {"site": "Te2", "mean": -1.64, "tensor": [[-0.67, 0, -0.22], [0, -1.7, 0], [-0.39, 0, -2.54]]}, {"site": "Te3", "mean": -1.86, "tensor": [[-1.61, 0, -0.29], [0, -2.82, 0], [-0.5, 0, -1.15]]}]}, "ground_state": {"method": "r²SCAN+rVV10", "program": "dft", "energy_above_hull_meV_per_atom": 86, "magnetic_order": "antiferromagnetic"}, "notes_on_the_results": {"notes": ["Those differ slightly, which adds to the error of any difference between the runs, and can by itself fail a check.", "The field's first k-mesh was too coarse, so HSE06's response is from a finer one.", "Where the gap without exact exchange is narrow or closed, as it is here, HSE06's electronic permittivity can be far off.", "Spin–orbit coupling more than halves the gap in r²SCAN+rVV10, so these values, which leave it out, may be far off.", "The remaining notes are on the crystal's structure and ground state.", "Calculated moments can open a gap as narrow as this crystal's in one that is really a metal, as r²SCAN's do in TaSe₂, though a real gap may also be wider."]}, "run_times": {"this_property": ["HSE06 single point (20 atoms, 20 k-points, spin-polarised): 84 s on 16 vCPUs (Intel Xeon).", "HSE06 DFPT permittivity and Born charges with their ground state (20 atoms, 20 k-points, spin-polarised): 2.9 h on 32 vCPUs (Intel Xeon).", "PBEsol+U single point, 4 runs (20 atoms, spin-polarised): from 21 s (12 k-points, light settings) to 33 s (20 k-points) on 4 vCPUs (Intel Xeon), summing to 1.8 min.", "PBEsol+U single point (20 atoms, 84 k-points, spin-polarised): 14 s on 16 vCPUs (Intel Xeon).", "PBEsol+U search for the lowest filling of the orbitals, 2 runs (20 atoms, 6 k-points, spin-polarised, light settings): 32 to 39 s each on 4 vCPUs (Intel Xeon).", "PBEsol+U single point with band energies, 2 runs (20 atoms, 84 k-points, spin-polarised): 36 s (bands at 41 k-points) and 66 s (bands at 95 k-points) on 16 vCPUs.", "HSE06 DFPT permittivity and Born charges with their ground state (20 atoms, 72 k-points, further k-points of its own for the field's response, spin-polarised): 4.2 h on 32 vCPUs (Intel Xeon).", "Together these used 225 vCPU-hours."]}}